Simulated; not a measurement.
{"formula": "Ag8GeTe6", "space_group": "Pmn2_1", "property": "Bader charges", "method": {"name": "r²SCAN+rVV10, with Bader's analysis of the density", "program": "our DFT code", "known_error": "In our tests on over 100 crystals, our DFT code's and VASP's mean charges of an element differed by 0.01 e in the median, and by about 0.3 e at most, in perchlorates, where our DFT code's match a calculation with all the electrons."}, "notes": ["Sites are numbered by element in the order of the structure's list, and are given only where an element's atoms differ by 0.05 e or more.", "A Bader charge is not an oxidation state: in a salt it's usually smaller, and in an alloy it also counts how the atoms share the space.", "Our own script averages the atoms' charges, and gives any maximum of the density on a bond between two like atoms of a non-metal or metalloid to those atoms.", "The values leave out spin–orbit coupling.", "The remaining notes are on the crystal's structure and ground state.", "r²SCAN+rVV10 puts Cu's and Ag's filled d levels too high, so such a compound's gap is typically 0.6 to 1.1 eV too narrow, and can close."], "caution": "The crystal's structure or ground state is in some doubt; see the notes after the results.", "structure": {"cell": {"a": 8.209, "b": 8.132, "c": 11.65}, "sites": [["Ag", "2a", 0, 0.0885, 0], ["Ag", "2a", 0, 0.2223, 0.4174], ["Ag", "4b", 0.1862, 0.0159, 0.2114], ["Ag", "4b", 0.1793, 0.6533, 0.1276], ["Ag", "4b", 0.2139, 0.6018, 0.8013], ["Ge", "2a", 0, 0.7461, 0.4745], ["Te", "2a", 0, 0.0028, 0.5997], ["Te", "2a", 0, 0.3051, 0.1864], ["Te", "2a", 0, 0.4847, 0.5959], ["Te", "2a", 0, 0.7637, 0.9449], ["Te", "4b", 0.2394, 0.251, 0.854]], "relaxed_in": "r²SCAN+rVV10", "starting_structure": "a calculated one from the Alexandria database"}, "values": {"mean_charges_e": {"Ag": 0.17, "Ge": 0.47, "Te": -0.3}, "charges_of_unlike_sites_e": {"Te1": -0.32, "Te2": -0.23, "Te3": -0.37, "Te4": -0.32, "Te5": -0.29}, "mean_basin_volumes_Å3": {"Ag": 21.7, "Ge": 18.6, "Te": 32.8}}, "ground_state": {"method": "r²SCAN+rVV10", "program": "our DFT code", "energy_above_hull_meV_per_atom": 7, "magnetic_order": "none"}, "notes_on_the_results": {"notes": ["The remaining notes are on the crystal's structure and ground state.", "The crystal's relaxation moved far from the starting structure.", "The crystal lies 7 meV per atom above another structure of this formula, one built by analogy with a form of Ag₈GeS₆, in space group Pna2_1.", "The ground state's band edges weren't searched for again with spin–orbit coupling, so its gap with that may be too wide."]}, "run_times": {"this_property": ["Our DFT code, r²SCAN+rVV10 single point with Bader charges (30 atoms, 72 k-points): 1.9 min on 16 vCPUs (Intel Xeon)."]}}